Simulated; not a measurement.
{"formula": "UAl3C3", "space_group": "P6_3/mmc", "property": "orbital make-up of the electronic states", "method": {"name": "r²SCAN, with Löwdin's projections of the states", "program": "our DFT code", "known_error": "In our tests on 61 crystals, our DFT code and VASP agreed within 0.05 eV on a centre and 1 point on a share nine times in ten, but another choice of orbitals often changes a share by 10 to 60% of itself, and typically moves a centre by 0.1 eV, or by 0.3 for an early metal's d and 0.7 for a metal's p."}, "notes": ["Our DFT code projects the states on free atoms' orbitals, made orthogonal by Löwdin's method, and our own script averages over energy, so counts and shares are approximate.", "A shell's centre is the mean energy of the middle 80% of its filled states, over all its element's atoms, and its marks are the means around their 10% and 90% points. Its count includes its share of the bonds, so a formally empty shell has one too.", "Energies are from the Fermi level, and states are counted down to −12 eV, or −17 for U 6d, Al 3p and C 2p. A shell may have gaps between its marks, so its centre is a mean and needn't be a level. Weight in a distant band can pull a mark far out, and the centre too.", "In reality the 5f states of U are much changed by spin–orbit coupling and by correlation, which are left out, so their figures are only a rough guide.", "Densities of states are of both spins, and are converged to about 5%, except beside narrow peaks and in dips. Those at the Fermi level are averaged over about 0.1 eV, so beside a steep edge they take in its tail.", "The rest of the states lies in shells that aren't named, such as most elements' outer s, or in no orbital, as between the atoms. Most metals' empty p shells aren't projected on, so their neighbours' counts and shares take in part of that weight.", "The d shell of U is wide enough to take in part of the neighbours' states, so its weight in the filled states and at the Fermi level can be too high.", "The remaining notes are on the crystal's structure and ground state.", "A partly filled 5f shell has several states in r²SCAN, and a calculation can end in one that is up to 0.1 eV per atom above the lowest, with another gap and another ranking of the magnetic orders. In our tests, r²SCAN's volumes for metals with moments on uranium ran from 4% too small to 7% too large. In our tests against measurement, r²SCAN bound uranium's carbides too weakly, by 0.05 to 0.3 eV per atom, and most where they have least carbon.", "DFT can miss strong correlation in the 5f bands of uranium, so the real states at the Fermi level may be quite different.", "r²SCAN can give a metal moments that are too large, or that the real one lacks, and can choose the wrong order."], "caution": "The crystal's structure or ground state is in some doubt; see the notes after the results.", "structure": {"cell": {"a": 3.394, "c": 17.573}, "sites": [["U", "2a", 0, 0, 0], ["Al", "2c", "1/3", "2/3", 0.25], ["Al", "4f", "1/3", "2/3", 0.6359], ["C", "2d", "1/3", "2/3", 0.75], ["C", "4f", "1/3", "2/3", 0.0967]], "relaxed_in": "r²SCAN", "starting_structure": "a calculated one from the Materials Project"}, "values": {"filled_shells": {"U 6d": {"electrons_per_atom": 2.6, "centre_eV": null, "lower_mark_eV": null, "upper_mark_eV": -0.7}, "U 5f": {"electrons_per_atom": 2.9, "centre_eV": -1.0, "lower_mark_eV": -3.5, "upper_mark_eV": -0.3}, "Al 3p": {"electrons_per_atom": 1.5, "centre_eV": null, "lower_mark_eV": null, "upper_mark_eV": -2.5}, "C 2p": {"electrons_per_atom": 3.6, "centre_eV": -3.68, "lower_mark_eV": -6.5, "upper_mark_eV": -1.8}}, "states_at_the_fermi_level_per_eV_per_atom": 0.18, "mean_states_per_eV_per_atom_in_ranges_from_the_fermi_level": {"−1.5 to 0 eV": 0.29, "−0.3 to 0 eV": 0.26, "0 to 0.3 eV": 0.2, "0 to 1.5 eV": 0.45}, "shares_at_the_fermi_level_percent": {"U 5f": 47, "U 6d": 29, "C 2p": 14, "Al 3p": 5, "the rest": 5}, "states_at_the_fermi_level_per_eV_per_atom_of_its_element": {"U 6d": 0.38, "U 5f": 0.61, "Al 3p": 0.019, "C 2p": 0.059}}, "ground_state": {"method": "r²SCAN", "program": "our DFT code", "energy_above_hull_meV_per_atom": 0, "magnetic_order": "antiferromagnetic", "kind_of_order_is_decided_in_this_method": false}, "notes_on_the_results": {"notes": ["Part of U 6d lies far down, among the s bands, which pull its lower mark down to −10.8 eV, and can pull its centre too, which comes out at −4.10 eV, so neither is given as a value.", "Part of Al 3p lies far down, among the s bands, which pull its lower mark down to −12.8 eV, and can pull its centre too, which comes out at −6.71 eV, so neither is given as a value.", "Within 1.5 eV of the Fermi level the density of states, per eV and atom and averaged over about 0.1 eV, is highest (1.01) at +1.35 eV. Within 1.5 eV of the Fermi level it is lowest (0.068) at −1.35 eV.", "The remaining notes are on the crystal's structure and ground state.", "The crystal's relaxation began in space group P6_3mc with 14 atoms in the primitive cell, and ended within 0.03 Å of the higher symmetry of space group P6_3/mmc.", "The ground state's moments on uranium are the spins alone, without the orbital moments that spin–orbit coupling brings. The real moments on uranium, and their order, may be quite different, and in many such metals they vanish.", "The magnetic order is undecided, since the lowest states are too close to rank with confidence."]}, "run_times": {"this_property": ["Our DFT code, r²SCAN single point with density of states (14 atoms, 432 k-points, 1,936-point k-mesh for the density of states, spin-polarised): 52 s on 16 vCPUs (AMD EPYC)."]}}